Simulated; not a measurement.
{"formula": "Cu3PO4", "space_group": "P-3m1", "property": "barrier to an ion's migration", "of": {"ion": "Cu", "charge": 1, "mechanism": "interstitial", "path": "the easiest"}, "method": {"name": "a search for hops in the learned potential PET-MAD, which gave no path to be calculated in r²SCAN", "program": "UPET 0.3.1 and ASE 3.30", "known_error": "For insulators' own interstitials we have compared only four barriers with measurements, and plain r²SCAN was 0.2 to 0.4 eV too low for F in three fluorites, and 0.06 for Ag in AgBr."}, "notes": ["Within one search, any second potential only recalculates the energies, with no atom moved, and its figures aren't given here.", "The remaining notes are on the crystal's structure and ground state.", "r²SCAN binds monovalent Cu in oxides too weakly against divalent Cu and the metal, by about 0.1 eV for each Cu atom in our test against measurement. So it makes Cu₂O unstable against CuO and Cu, though the real one is stable.", "r²SCAN puts Cu's and Ag's filled d levels too high, so such a compound's gap is typically 0.8 to 1.5 eV too narrow, and can close."], "values": {"barrier_eV": null}, "structure": {"cell": {"a": 6.308, "c": 5.272}, "sites": [["Cu", "6i", 0.1332, 0.8668, 0.2343], ["P", "2d", "1/3", "2/3", 0.8076], ["O", "2d", "1/3", "2/3", 0.0991], ["O", "6i", 0.2018, 0.7982, 0.6999]], "relaxed_in": "r²SCAN", "starting_structure": "a calculated one from the Open Quantum Materials Database"}, "ground_state": {"method": "r²SCAN", "program": "dft", "energy_above_hull_meV_per_atom": 98, "magnetic_order": "none"}, "notes_on_the_results": {"notes": ["No barrier is given, since in the learned potential PET-MAD the atoms round the interstitial rearrange too far for it to be followed from site to site, which can be a sign that the crystal itself is unstable. That rests on structures that the potential relaxed and DFT didn't."]}, "run_times": {"this_property": ["The learned potential PET-MAD, relaxations and nudged elastic bands for an interstitial's hops, unfinished (49 atoms): 2.6 min on 16 vCPUs (AMD EPYC)."]}}